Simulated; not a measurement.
{"formula": "XeNO3F", "space_group": "P2_1/c", "property": "electric field gradients and quadrupole couplings", "method": {"name": "r²SCAN+rVV10", "program": "dft", "known_error": "In our tests on 74 crystals, 83 quadrupole couplings of various elements lay typically 10% from the measured ones, and within 25% four times in five, though small ones can be far off."}, "notes": ["The gradients are for atoms at rest. Vzz is the tensor's principal value of largest size. A coupling is the size of eQVzz/h, for the isotope's tabulated quadrupole moment Q (Stone, IAEA, INDC(NDS)-0833, 2021). A site's number counts its element's sites in the structure's order.", "Spin–orbit coupling is left out, which can move the gradients at and beside Xe. In our tests it moved some heavy elements' by next to nothing, and Bi's in Bi₂Se₃ by over half.", "The remaining notes are on the crystal's structure and ground state.", "In a crystal of molecules, the gap in r²SCAN+rVV10 was typically 35 to 45% narrower than by G₀W₀ in our tests."], "caution": "Some of these results are doubtful; see the notes after them.", "structure": {"cell": {"a": 4.676, "b": 8.667, "c": 9.316, "beta": 91.08}, "sites": [["Xe", "4e", 0.1576, 0.042, 0.2773], ["N", "4e", 0.487, 0.1837, 0.0393], ["O", "4e", 0.2895, 0.1244, 0.9731], ["O", "4e", 0.3219, 0.7383, 0.0082], ["O", "4e", 0.4909, 0.6629, 0.3161], ["F", "4e", 0.1683, 0.0677, 0.6276]], "relaxed_in": "r²SCAN+rVV10", "starting_structure": "a measured one from the Crystallography Open Database"}, "values": {"sites": {"Xe": {"Vzz_1e21_V_per_m2": 228, "asymmetry": 0.02, "isotope": "131Xe", "quadrupole_coupling_size_MHz": 628, "highest_NQR_line_MHz": 314}, "N": {"Vzz_1e21_V_per_m2": 1.78, "asymmetry": 0.08, "Vzz_axis": "at 60° to its shortest bond (to O)", "isotope": "14N", "quadrupole_coupling_size_MHz": 0.879, "highest_NQR_line_MHz": 0.677}, "O1": {"Vzz_1e21_V_per_m2": -20.4, "asymmetry": 0.94, "isotope": "17O", "quadrupole_coupling_size_MHz": 12.6, "highest_NQR_line_MHz": 3.38}, "O2": {"Vzz_1e21_V_per_m2": -20.1, "asymmetry": 0.93, "isotope": "17O", "quadrupole_coupling_size_MHz": 12.4, "highest_NQR_line_MHz": 3.33}, "O3": {"Vzz_1e21_V_per_m2": 21.1, "asymmetry": 0.56, "isotope": "17O", "quadrupole_coupling_size_MHz": 13.1, "highest_NQR_line_MHz": 3.71}, "F": {"Vzz_1e21_V_per_m2": 24.0, "asymmetry": 0.01}}}, "ground_state": {"method": "r²SCAN+rVV10", "program": "dft", "energy_above_hull_meV_per_atom": 176, "magnetic_order": "none"}, "notes_on_the_results": {"notes": ["Among the atoms of N, Vzz lies along 2 different directions.", "By Löwdin's projections, N's p orbital along the axis of Vzz holds 0.98 electrons, and the two across it 1.06 each on average. These counts move charge from anions to cations, so they compare only between sites with like neighbours, and to about 0.03 electron. In our tests an imbalance of under 0.2 electron followed the gradient poorly.", "Where the asymmetry is near 1, Vzz's sign and axis say little."]}, "run_times": {"this_property": ["r²SCAN+rVV10 single point with electric field gradients (24 atoms, 96 k-points): 25 s on 16 vCPUs (Intel Xeon).", "r²SCAN+rVV10 single point (24 atoms, 96 k-points): 22 s on 16 vCPUs (Intel Xeon).", "Together these used 13 vCPU-minutes."]}}